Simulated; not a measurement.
{"material": "amorphous As₂₁Sb₁₃Ge₆S₆₀", "family": "chalcogenide glasses", "design": {"Ge": 6, "As": 21, "Sb": 13, "Si": 0, "Ga": 0, "chalcogens": {"S": 100}}, "nominal_atomic_percent": {"As": 21, "Sb": 13, "Ge": 6, "S": 60.0}, "method": "A learned potential (a NEP fitted to r²SCAN-D3) cooled 16 melts of about 400 atoms from 1400 K at 0.5 K/ps in LAMMPS. The melts were cooled under 0.1 GPa, which was then released. The densities and neighbours are the potential's, at 300 K, over the 16 that stayed amorphous. The mean coordination counts an atom's neighbours, which lie within 1.18 times the sum of the covalent radii. The neighbours are counted in the same way. The rest are means over small cells, which the potential quenched faster. r²SCAN-D3 in the DFT code relaxed the atoms without spin, in a cell whose volume the potential had set, and HSE06 was run on the result. A gap lies between a cell's highest filled and lowest empty levels at Γ. The gap without tail states leaves about four orbitals per hundred atoms out of each band. The formation energy is from the elements' crystals, with no correction. The quench is many orders of magnitude faster than any real melt's, and the glass has no hydrogen or pores, so a deposited film may be denser or lighter. This composition may crystallise or unmix when it is really melted. In tests r²SCAN-D3 lowered the potential's resting cells by 20 to 75 meV/atom, so the potential's structures are approximate.", "check_against_measurements": {"summary": "This method's density was compared with 44 bulk chalcogenide glasses. It was 5% low on average and 12% low at worst, and a change between any two was off by 4.4% (root mean square). Between like glasses of one series it did no better than keeping the volume of an atom constant. The error follows the composition, for a reason that is unchecked. Ge–As–Se glasses with at most 25% Ge and at least 60% Se were 6 to 10% too light and GeS₂ 12%, while selenides with 33 to 40% Ge were within 2%, glasses with Ga within about 3%, and tellurides 0 to 5% too light. The number density is the same quantity over the known mean mass, so it has the same errors. No deposited film was compared, and nor was any gap, formation energy or coordination number.", "properties": {"density": {"bar": "met", "least_change_taken_as_resolved": "13%"}, "number density": {"bar": "met", "least_change_taken_as_resolved": "13%"}}}, "density_g_per_cm3": {"mean": 3.265, "standard_error": 0.009}, "atoms_per_nm3": {"mean": 35.645, "standard_error": 0.1}, "mean_coordination": {"mean": 2.476, "standard_error": 0.002}, "formation_energy_ev_per_atom": {"mean": -0.16, "standard_error": 0.002}, "r2scan_gap_ev": {"mean": 1.26, "standard_error": 0.139}, "r2scan_gap_without_tail_states_ev": {"mean": 2.085, "standard_error": 0.048}, "hse06_gap_ev": {"mean": 1.723, "standard_error": 0.153}, "hse06_gap_without_tail_states_ev": {"mean": 2.643, "standard_error": 0.051}, "each_glass_density_g_per_cm3": [3.226, 3.298, 3.256, 3.292, 3.249, 3.256, 3.197, 3.323, 3.294, 3.299, 3.299, 3.277, 3.271, 3.269, 3.209, 3.219], "neighbours": {"As": {"As": {"number": 0.284, "distance_angstrom": 2.562}, "Ge": {"number": 0.008, "distance_angstrom": 2.512}, "Sb": {"number": 0.016, "distance_angstrom": 2.804}, "S": {"number": 2.687, "distance_angstrom": 2.285}}, "Ge": {"As": {"number": 0.029, "distance_angstrom": 2.512}, "Ge": {"number": 0.005, "distance_angstrom": 2.756}, "Sb": {"number": 0.01, "distance_angstrom": 3.041}, "S": {"number": 3.974, "distance_angstrom": 2.241}}, "Sb": {"As": {"number": 0.026, "distance_angstrom": 2.804}, "Ge": {"number": 0.005, "distance_angstrom": 3.041}, "Sb": {"number": 0.007, "distance_angstrom": 3.17}, "S": {"number": 3.034, "distance_angstrom": 2.508}}, "S": {"As": {"number": 0.94, "distance_angstrom": 2.285}, "Ge": {"number": 0.397, "distance_angstrom": 2.241}, "Sb": {"number": 0.657, "distance_angstrom": 2.508}, "S": {"number": 0.016, "distance_angstrom": 2.043}}}, "small_cells": {"asked": 6, "relaxed": 6, "with_hse06": 6, "whose_relaxation_ended_early": 0, "with_crystalline_order": 0}, "run_times": ["a learned potential's quench at 0.5 K/ps in LAMMPS, 4 melts to a run, 4 runs (400 atoms): 5,357 to 7,165 s each on 4 vCPUs (AMD EPYC, Intel Xeon).", "a learned potential's quench of 6 small cells in LAMMPS (82 atoms): 344 s on 4 vCPUs (AMD EPYC).", "r²SCAN-D3 relaxation, 6 runs (78 to 82 atoms): 92 to 172 s each on 16 vCPUs (AMD EPYC, Intel Xeon).", "r²SCAN-D3 single point, 6 runs (78 to 82 atoms): 6 to 16 s each on 16 vCPUs (AMD EPYC, Intel Xeon).", "HSE06 single point, 6 runs (78 to 82 atoms): 20 to 28 s each on 16 vCPUs (AMD EPYC)."]}